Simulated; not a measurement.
{"formula": "Mg3Al2Si3O12", "space_group": "Ia-3d", "property": "a first look at the mean thermal expansion and, from orthorhombic up, each axis's", "method": {"name": "quasi-harmonic phonons in a learned potential, starting from the crystal as relaxed in r²SCAN", "program": "the learned potential PET-OMat", "settings": {"potential": "PET-OMat"}, "run_in": "PET-OMat", "by_quantity": ["bulk modulus: PET-OMat, Reuss's bound at 300 K, on a structure that the potential relaxed and DFT didn't", "Grüneisen parameter, linear thermal expansion: PET-OMat, quasi-harmonic to first order, on a structure that the potential relaxed and DFT didn't, at 300 K", "heat capacity: PET-OMat, quasi-harmonic to first order, at constant pressure, on a structure that the potential relaxed and DFT didn't, at 300 K", "mean linear thermal expansion: PET-OMat, quasi-harmonic to first order, on a structure that the potential relaxed and DFT didn't"], "in_general": "The potential, not DFT, relaxes the crystal, whose phonons are calculated with it pulled and pushed. Grüneisen's relation gives the expansion, at the volume of 0 K. A potential's phonons can change erratically with strain. Which axis expands most is often wrong. The potential gives the forces and stresses. Our own scripts relax the crystal and take its compliance and force constants by finite differences, phonopy interpolates those, and the scripts sum over the modes.", "caveats": ["This first-order formula was chosen here over the full quasi-harmonic one because it matched measured expansions better, and this crystal may have been among those compared."]}, "notes": ["Thermal expansion, quasi-harmonic to first order, in the learned potential PET-OMat, which learned PBE. The potential itself relaxed the crystal, to 9.66 Å³ per atom, and every value here is for that structure, which DFT didn't relax. The phonons are on a dense mesh, with the crystal pulled and pushed a little. It leaves out electrons, spins, defects, melting and other changes of phase, and any anharmonicity beyond the modes' shift with strain."], "values": {"mean_linear_thermal_expansion_at_300_K_by_a_learned_potential_in_10⁻⁶/K": 11.2, "mean_linear_thermal_expansion_from_300_to_1000_K_by_a_learned_potential_in_10⁻⁶/K": 13.2, "mean_Grüneisen_parameter_at_300_K_by_a_learned_potential": 1.79, "thermal_pressure_coefficient_at_300_K_by_a_learned_potential_in_MPa/K": 5.16, "Reuss_bulk_modulus_at_300_K_by_a_learned_potential_in_GPa": "149.6 (and 158.8 at 0 K without vibrations)", "heat_capacity_at_constant_pressure_at_300_K_by_a_learned_potential_in_J/(K·mol_of_atoms)": 17.2, "thermal_expansion_along_a_at_300_K_by_a_learned_potential_in_10⁻⁶/K": 11.2, "thermal_expansion_along_b_at_300_K_by_a_learned_potential_in_10⁻⁶/K": 11.2, "thermal_expansion_along_c_at_300_K_by_a_learned_potential_in_10⁻⁶/K": 11.2}, "structure": {"cell": {"a": 11.449}, "sites": [["Mg", "24c", 0.125, 0, 0.25], ["Al", "16a", 0, 0, 0], ["Si", "24d", 0.375, 0, 0.25], ["O", "96h", 0.033, 0.5506, 0.3467]], "relaxed_in": "r²SCAN", "starting_structure": "a measured one from the Crystallography Open Database"}, "notes_on_the_results": {"notes": ["At 300 K the mean linear coefficient is 11.2 × 10⁻⁶/K. The mean coefficient is 5.5 at 100 K, 9.4 at 200 K, 12.3 at 400 K, 12.9 at 500 K, 13.5 at 700 K, 13.9 at 1000 K and 14.1 at 1300 K, and averages 13.2 from 300 to 1000 K. The modes and the stiffness are kept as at 0 K, so a real crystal's coefficient usually rises further when hot.", "At 300 K the coefficient is the mean Grüneisen parameter, 1.79, times the heat capacity, 2.88 J/(K cm³), over three times the bulk modulus, 153.0 GPa by Reuss's bound, all at the volume that zero-point motion gives at 0 K. The first two multiply to the thermal pressure coefficient, by which the pressure rises at fixed volume: 5.16 MPa/K.", "The lowest third of the modes, at 207 cm⁻¹ on average and with 45% of their kinetic energy on O, have a Grüneisen parameter of 2.71, and add 7.7 × 10⁻⁶/K to the mean coefficient. For the middle third (402 cm⁻¹, 66% on O) those are 1.11 and 2.5, and for the highest (762 cm⁻¹, 69% on O) 0.91 and 1.1.", "Zero-point motion changes the static crystal's volume by +1.04%, and warming to 300 K by a further +0.61%. That takes the bulk modulus from the static crystal's 158.8 GPa to 149.6. The heat capacity at 300 K is 16.9 J/(K·mol of atoms) at constant volume, and 17.2 at constant pressure."]}, "run_times": {"this_calculation": ["The learned potential PET-OMat, relaxation (80 atoms): 16 s on 4 vCPUs (AMD EPYC).", "The learned potential PET-OMat, relaxation, and quasi-harmonic phonons in supercells (80-atom unit cell): 2.4 min on 16 vCPUs (Intel Xeon).", "Together these used 40 vCPU-minutes."]}}